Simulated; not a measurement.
{"series": "CCCHCHCCC* → CCHCHCC* + C2*, on the clean faces of conductors", "what_changes": "the face", "about": "These values are gathered from the members' own records, and the series may have further members that aren't given here. A pair of members is compared in the methods that have both. The methods disagree on it if two put it in opposite orders, each by more than any stated margin, and it's otherwise too close to tell if one is within that margin. Signs are counted likewise. A percentage is null where the mean size is within the margin. Agreement between methods doesn't show that they're right.", "quantities": [{"quantity": "the reaction's energy, in eV", "methods_and_checks": ["Plane-wave PAW DFT. rev-vdW-DF2 made the structures and vibrations, from starts that learned potentials proposed, and r²SCAN+rVV10, optB88-vdW and RPBE are single points on those structures. optB88-vdW is close kin to rev-vdW-DF2, so their agreement shows little, and RPBE has no dispersion, so it binds large fragments too weakly. A star marks what is adsorbed. Each fragment is alone in its cell on a clean face, where a film that grows is crowded and rough. Energies are electronic, with no zero-point energy unless they say so. Against 9 binding energies of H, O and small molecules on Ru, Rh and Ir, derived from measurements, the mean absolute error was 0.33 eV (29% of the mean size) in rev-vdW-DF2, 0.49 (43%) in r²SCAN+rVV10, 0.33 (29%) in optB88-vdW and 0.29 (25%) in RPBE. In rev-vdW-DF2, all of them were too strong. RPBE's error is mostly that of NH₃ and two alkanes, which it binds too weakly or not at all. In rev-vdW-DF2, 7 differences between them of over 0.2 eV (0.61 on average) were 25% off, and 100% had the right sign. So rev-vdW-DF2 missed our pass mark (0.2 eV and 25%, with differences under 50% off and 85% right in sign). Trends between faces are barely tested. No measured case had a halogen, a precursor or a large ligand, or was on Mo or a compound."], "members": [{"member": "Mo(110)", "rev-vdW-DF2": -0.55, "r²SCAN+rVV10": -0.58, "optB88-vdW": -0.6, "RPBE": -0.58}, {"member": "Ru(0001)", "rev-vdW-DF2": -0.08, "r²SCAN+rVV10": -0.19, "optB88-vdW": -0.05, "RPBE": -0.09}], "agreement": {"margin": 0.05, "all methods but RPBE": {"on_each_member's_sign": {"agree": 1, "disagree": 0, "too_close_to_tell": 1}, "on_each_pair's_order": {"agree": 1, "disagree": 0}}, "all methods": {"on_each_member's_sign": {"agree": 1, "disagree": 0, "too_close_to_tell": 1}, "on_each_pair's_order": {"agree": 1, "disagree": 0}}, "r²SCAN+rVV10 against rev-vdW-DF2": {"on_each_member's_sign": {"agree": 2, "disagree": 0}, "on_each_pair's_order": {"agree": 1, "disagree": 0}, "mean_difference": -0.07, "mean_absolute_difference_as_percent_of_the_mean_size": 22.2, "mean_absolute_difference_in_changes_between_members_as_percent_of_their_mean_size": 17.0}, "optB88-vdW against rev-vdW-DF2": {"on_each_member's_sign": {"agree": 1, "disagree": 0, "too_close_to_tell": 1}, "on_each_pair's_order": {"agree": 1, "disagree": 0}, "mean_difference": -0.01, "mean_absolute_difference_as_percent_of_the_mean_size": 12.7, "mean_absolute_difference_in_changes_between_members_as_percent_of_their_mean_size": 17.0}, "RPBE against rev-vdW-DF2": {"on_each_member's_sign": {"agree": 2, "disagree": 0}, "on_each_pair's_order": {"agree": 1, "disagree": 0}, "mean_difference": -0.02, "mean_absolute_difference_as_percent_of_the_mean_size": 6.3, "mean_absolute_difference_in_changes_between_members_as_percent_of_their_mean_size": 4.3}}}, {"quantity": "the barrier, as the rise from the reactants to the highest of them, the top and the products, in eV", "methods_and_checks": ["Plane-wave PAW DFT. rev-vdW-DF2 made the structures and vibrations, from starts that learned potentials proposed, and r²SCAN+rVV10, optB88-vdW and RPBE are single points on those structures. optB88-vdW is close kin to rev-vdW-DF2, so their agreement shows little, and RPBE has no dispersion, so it binds large fragments too weakly. A star marks what is adsorbed. Each fragment is alone in its cell on a clean face, where a film that grows is crowded and rough. Energies are electronic, with no zero-point energy unless they say so. Against 15 barriers of small molecules on Ru, Rh, Ir and NiAl, derived from measurements (three are those of functionals that match molecular beams, one of them RPBE), the mean absolute error was 0.41 eV (46% of the mean size) in rev-vdW-DF2, 0.50 (55%) in r²SCAN+rVV10, 0.35 (39%) in optB88-vdW and 0.16 (18%) in RPBE. On average rev-vdW-DF2 put the 7 from the gas 0.56 eV (77%) too low, the 5 splittings on the surface 0.29 eV (31%) too low and the 3 recombinations 0.28 eV (22%) too high. In rev-vdW-DF2, 29 differences between them of over 0.2 eV (0.87 on average) were 58% off, and 86% had the right sign. So rev-vdW-DF2 missed our pass mark (0.2 eV and 25%, with differences under 50% off and 85% right in sign). RPBE met it. Trends between faces are barely tested. No measured case had a halogen, a precursor or a large ligand, or was on Mo or a silicide."], "members": [{"member": "Mo(110)", "note": "On a rigid slab the saddle has no imaginary mode, so its lowest one is left out of the rates.", "rev-vdW-DF2": 1.05, "r²SCAN+rVV10": 1.12, "optB88-vdW": 1.03, "RPBE": 1.09}, {"member": "Ru(0001)", "rev-vdW-DF2": 1.16, "r²SCAN+rVV10": 1.25, "optB88-vdW": 1.18, "RPBE": 1.05}], "agreement": {"margin": 0.05, "all methods but RPBE": {"on_each_member's_sign": {"agree": 2, "disagree": 0}, "on_each_pair's_order": {"agree": 1, "disagree": 0}}, "all methods": {"on_each_member's_sign": {"agree": 2, "disagree": 0}, "on_each_pair's_order": {"agree": 0, "disagree": 0, "too_close_to_tell": 1}}, "r²SCAN+rVV10 against rev-vdW-DF2": {"on_each_member's_sign": {"agree": 2, "disagree": 0}, "on_each_pair's_order": {"agree": 1, "disagree": 0}, "mean_difference": 0.08, "mean_absolute_difference_as_percent_of_the_mean_size": 7.2, "mean_absolute_difference_in_changes_between_members_as_percent_of_their_mean_size": 18.2}, "optB88-vdW against rev-vdW-DF2": {"on_each_member's_sign": {"agree": 2, "disagree": 0}, "on_each_pair's_order": {"agree": 1, "disagree": 0}, "mean_difference": 0.0, "mean_absolute_difference_as_percent_of_the_mean_size": 1.8, "mean_absolute_difference_in_changes_between_members_as_percent_of_their_mean_size": 36.4}, "RPBE against rev-vdW-DF2": {"on_each_member's_sign": {"agree": 2, "disagree": 0}, "on_each_pair's_order": {"agree": 0, "disagree": 0, "too_close_to_tell": 1}, "mean_difference": -0.035, "mean_absolute_difference_as_percent_of_the_mean_size": 6.8, "mean_absolute_difference_in_changes_between_members_as_percent_of_their_mean_size": 136.4}}}]}